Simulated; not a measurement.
{"formula": "Zr2Ni2Si", "space_group": "C2/c", "property": "plasma frequency and Fermi velocity", "method": {"name": "r²SCAN", "program": "The DFT code and BoltzTraP2 26.3.1", "known_error": "In our tests on 28 metals, its plasma frequencies missed the measured ones by 13% in the median and were mostly too high, most of all in the magnets Fe and FeSn, at 1.7 and 2.6 times the measured."}, "notes": ["BoltzTraP2 interpolated the bands from 946 irreducible k-points. The sums over the Fermi surface are at 300 K, without spin–orbit coupling. The plasma frequency is Drude's, unscreened. All electrons are taken to have one mean free path λ, which isn't calculated. Correlations that make electrons heavier are left out."], "structure": {"cell": {"a": 8.777, "b": 5.121, "c": 7.03, "beta": 103.04}, "sites": [["Zr", "8f", 0.1487, 0.1272, 0.1465], ["Ni", "8f", 0.1313, 0.3754, 0.5004], ["Si", "4e", 0, 0.6611, 0.25]], "relaxed_in": "r²SCAN", "starting_structure": "a calculated one from the Alexandria database"}, "values": {"plasma_frequency_eV": 2.96, "rms_fermi_velocity_1e5_m_per_s": 2.51, "resistivity_times_mean_free_path_1e-16_ohm_m2": 15.1, "lowest_plasma_frequency_eV": 2.61, "highest_plasma_frequency_eV": 3.41, "resistivity_times_mean_free_path_along_best_axis_1e-16_ohm_m2": 12.1, "resistivity_times_mean_free_path_along_worst_axis_1e-16_ohm_m2": 18.1}, "ground_state": {"method": "r²SCAN", "program": "dft", "energy_above_hull_meV_per_atom": 67, "magnetic_order": "none"}, "notes_on_the_results": {"notes": ["The plasma frequency is 3.41 eV at 14° from [10−1], 2.79 along b and 2.61 along [101], with a root mean square of 2.96. On their own k-mesh, these sums have 0.82 states per eV and atom at the Fermi level.", "The resistivity times λ is 12.1 × 10⁻¹⁶ Ω m² at 11° from [10−1], 16.5 along b and 18.1 at 2° from [101], with a harmonic mean of 15.1."]}, "run_times": {"this_property": ["r²SCAN single point with band energies, 5 runs (10 atoms, 300 k-points): from 9 s (bands at 140 k-points) to 26 s (bands at 946 k-points) on 16 vCPUs (AMD EPYC), summing to 73 s.", "BoltzTraP2, band interpolation and Boltzmann transport, 3 runs (10 atoms, 9 bands): from 3 s (140 irreducible k-points) to 5 s (946 irreducible k-points) on 4 vCPUs (AMD EPYC), summing to 11 s.", "Together these used 20 vCPU-minutes."]}}